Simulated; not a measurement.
{"formula": "MoCrGaC", "space_group": "P-6m2", "property": "magnetic moments under pressure", "method": {"name": "r²SCAN, from cells of slightly less and more volume with the shape and atoms relaxed, at 0 K", "program": "dft", "known_error": "In our tests of r²SCAN on three strongly magnetic metals, the net moment's fall with pressure was within 12% of the measured one in two of them, but three times too small in YFe₂, and in 29 crystals whose d ln m/d ln V was 1 or more, another meta-GGA found no magnetic order in half, and typically differed by a factor of two in the rest."}, "notes": ["The remaining notes are on the crystal's structure and ground state.", "r²SCAN puts the magnetic metals Cr, Fe and Co too low in energy beside many of their compounds, so one that has been made can seem unstable, most of all where that element is among its competing phases.", "r²SCAN can give a metal moments that are too large, or that the real one lacks, and can choose the wrong order."], "caution": "The crystal's structure or ground state is in some doubt; see the notes after the results.", "structure": {"cell": {"a": 2.991, "c": 12.916}, "sites": [["Mo", "2g", 0, 0, 0.3347], ["Cr", "2h", "1/3", "2/3", 0.16], ["Ga", "1a", 0, 0, 0], ["Ga", "1d", "1/3", "2/3", 0.5], ["C", "2i", "2/3", "1/3", 0.2382]], "relaxed_in": "r²SCAN", "starting_structure": "a calculated one, made by putting other elements into a structure from the Materials Project or the Crystallography Open Database and relaxing it with the learned potential PET-OMat"}, "values": {"log_moment_slope_with_log_volume": 1.49, "hydrostatic_bulk_modulus_GPa": 178}, "ground_state": {"method": "r²SCAN", "program": "dft", "energy_above_hull_meV_per_atom": 10, "magnetic_order": "ferromagnetic", "kind_of_order_is_decided_in_this_method": false}, "notes_on_the_results": {"notes": ["With 2% less and more volume (steps of 0.02 in ln V), and the shape and atoms relaxed, in the same magnetic order, the pressure changes by +3.78 and −3.35 GPa, which is a bulk modulus of 178 GPa. Each 1% of volume changes a by 0.33% and c by 0.33%.", "The integral of the spin density's size, which is 0.72 μB per atom, changes by −2.83% when squeezed and by +3.14% when stretched, so d ln m/d ln V is 1.49. The net moment changes by −0.033 and +0.044 μB per formula unit.", "The remaining notes are on the crystal's structure and ground state.", "The magnetic order is undecided, since the lowest states are too close to rank with confidence."]}, "run_times": {"this_property": ["r²SCAN relaxation in a fixed cell, 5 runs (8 atoms, 1,156 k-points, spin-polarised): from 18 s (2 steps) to 26 s (4 steps) on 16 vCPUs (AMD EPYC), summing to 1.8 min."]}}